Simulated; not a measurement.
{"formula": "Mg3MoO6", "space_group": "R3", "property": "relaxed structure and formation energy", "method": {"name": "r²SCAN", "program": "dft", "known_error": "On oxides and halides in our tests, it missed measured formation enthalpies by 0.07 eV per atom and volumes by 1% on average. Its competing phases and elements may have used any of our builds. Put on one zero, their energies agreed within 0.13 meV per atom in nine of ten, but about one magnetic run in fifty ended in another state."}, "notes": ["A learned potential took the relaxation's first steps, and DFT finished it. No distortion of lower symmetry was looked for, except any that an order of spins or orbitals brings, so the crystal may be unstable against one.", "The hull is built from a list of measured and predicted phases of these elements, in the same method. Most of those were relaxed by a learned potential and then loosely by DFT, which in a few left the potential's cell as it was.", "In our tests the cohesive energies of 22 transition metals missed by 0.4 eV per atom on average, and a compound carries its elements' errors in proportion.", "A label such as Mg1 counts that element's sites, in the structure's order.", "The formation energy is relative to hcp Mg, bcc Mo and O₂ molecules.", "Our list of phases has no other structure of this formula, so none was compared.", "The gap in r²SCAN is typically 20 to 30% too narrow, by our tests."], "values": {"formation_energy_eV_per_atom": -2.64, "energy_above_hull_meV_per_atom": 44, "cohesive_energy_eV_per_atom": 5.42, "band_gap_eV": 2.82, "gap_is_direct": false, "least_direct_gap_eV": 2.98, "density_g_per_cm3": 4.2, "volume_Å3_per_atom": 10.47, "magnetic_order": "none", "dimensions_of_bonding": 3, "is_polar": true, "nearest_neighbours_Å": {"Mo–O": 1.86, "Mg–O": 1.99}, "neighbours": {"Mg1": "6 O (3 at 1.99 and 3 at 2.20 Å) [MgO₆ octahedron, uneven bonds, angles 79 to 107°]", "Mg2": "6 O (3 at 2.00 and 3 at 2.22 Å) [MgO₆ octahedron, uneven bonds, angles 79 to 102°]", "Mg3": "6 O (3 at 2.08 and 3 at 2.11 Å) [MgO₆ octahedron, angles 76 to 103°]", "Mo": "6 O (3 at 1.86 and 3 at 1.99 Å) [MoO₆ octahedron, angles 81 to 99°]", "O1": "1 Mo at 1.86 Å and 3 Mg (1 at 2.08, 1 at 2.20 and 1 at 2.22 Å)", "O2": "1 Mo at 1.99 Å and 3 Mg (1 at 1.99, 1 at 2.00 and 1 at 2.11 Å)"}, "shortest_distances_of_other_pairs_Å": {"Mg–Mo": 2.81, "Mg–Mg": 2.99}, "lowest_mixture_of_other_formulas": [{"formula": "MgMoO4", "space_group": "C2/m", "share_of_atoms": 0.6, "formation_energy_eV_per_atom": -2.492, "structure_is_from": "the Materials Project"}, {"formula": "MgO", "space_group": "Fm-3m", "share_of_atoms": 0.4, "formation_energy_eV_per_atom": -2.973, "structure_is_from": "the Materials Project"}], "energy_above_that_mixture_meV_per_atom": 44}, "structure": {"cell": {"a": 5.125, "c": 13.8}, "sites": [["Mg", "3a", 0, 0, 0], ["Mg", "3a", 0, 0, 0.2163], ["Mg", "3a", 0, 0, 0.505], ["Mo", "3a", 0, 0, 0.7085], ["O", "9b", 0.034, 0.3337, 0.7737], ["O", "9b", 0.0453, 0.6736, 0.2799]], "relaxed_in": "r²SCAN", "before_relaxation": {"source": "a calculated one from the Alexandria database", "space_group": "R3", "cell": {"a": 5.191, "c": 14.01}, "sites": [["Mg", "3a", 0, 0, 0], ["Mg", "3a", 0, 0, 0.2152], ["Mg", "3a", 0, 0, 0.5033], ["Mo", "3a", 0, 0, 0.7067], ["O", "9b", 0.034, 0.3348, 0.7735], ["O", "9b", 0.0443, 0.6735, 0.2791]]}}, "notes_on_the_results": {"notes": ["Through its 6 O, Mg1 shares a face with 1 Mg, edges with 3 Mo, and corners with 9 Mg (Mg–O–Mg 115 to 129°). Through its 6 O, Mg2 shares a face with 1 Mg, edges with 3 Mg, and corners with 3 Mg (Mg–O–Mg 115°) and 6 Mo. Through its 6 O, Mg3 shares a face with 1 Mo, edges with 3 Mg, and corners with 6 Mg (Mg–O–Mg 125 to 129°) and 3 Mo. Through its 6 O, Mo shares a face with 1 Mg, edges with 3 Mg, and corners with 9 Mg.", "The relaxed crystal is itself among the listed phases, one from Alexandria.", "No moments survive from a start with parallel spins.", "The band gap is indirect, from a point near k = (0, 0, 0.75) to the zone-boundary point k = (0.5, 0, 0.5). The least direct gap lies at a point near k = (0, 0, 0.25). Here k is in the reciprocal axes of the conventional cell."]}, "run_times": {"relaxation_and_ground_state": ["The learned potential PET-MAD, first guess at the structure, which DFT may not use (10 atoms): 12 s on 4 vCPUs (AMD EPYC).", "r²SCAN single point, 2 runs (10 atoms): 9 s (432 k-points) and 10 s (98 k-points, spin-polarised) on 4 vCPUs (Intel Xeon 6975P-C).", "r²SCAN relaxation (10 atoms, 98 k-points, 6 steps): 8 s on 4 vCPUs (Intel Xeon 6975P-C).", "r²SCAN single point with band energies, 2 runs (10 atoms, 98 k-points): 9 s (bands at 92 k-points) and 10 s (bands at 22 k-points) on 4 vCPUs.", "Together these used 3.9 vCPU-minutes."]}}